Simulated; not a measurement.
{"formula": "EuNiAtO6", "space_group": "P312", "property": "refractive index and optical absorption", "method": {"name": "r²SCAN+U by independent particles, moved to HSE06's gap, without excitons, local fields, phonons or spin–orbit coupling", "program": "dft", "known_error": "We have no test on magnets, and in our tests on 54 other crystals with direct gaps over 1.2 eV, it missed the refractive index measured below the gap by 3% on average."}, "notes": ["Spin–orbit coupling, which is left out, splits a partly filled f shell, and may change the gap and this spectrum markedly.", "HSE06 can hold up moments and open a false gap in a compound that is really a metal, as many with one d electron or a mixed valence are.", "The onsets share the error of HSE06's gap. In our tests on 44 magnetic insulators of 3d metals, HSE06 missed the measured gap, mostly an edge of absorption, by 0.7 eV on average, and was usually too wide.", "Coordinates of k are in the reciprocal axes of the conventional cell.", "The remaining notes are on the crystal's structure and ground state.", "Nearly all the compounds of At from which the hull is built are copies of like elements' compounds, so a missing competing phase is likelier than usual.", "Beside the open 4f shell of trivalent Ce, Eu or Yb, the gap in r²SCAN+U usually opens at the 4f levels, and was 4 to 8 times too narrow in our tests on five oxides.", "r²SCAN+U can choose the wrong magnetic order, or give one to a crystal that really has none."], "caution": "Some of these results are doubtful; see the notes after them.", "values": {"refractive_index_at_long_wavelengths": 2.34, "electronic_permittivity": 5.47, "refractive_index_at_589_nm": 3.81, "refractive_index_at_589_nm_by_polarisation": {"across c": 3.76, "along c": 3.91}, "birefringence_at_long_wavelengths": 0.213, "birefringence_at_589_nm": 1.274, "abbe_number": null, "onset_of_direct_absorption_at_1_per_μm_eV": 2.06, "onset_above_band_gap_eV": 0.18, "onset_of_direct_absorption_at_10_per_μm_eV": 2.09, "direct_absorption_at_589_nm_per_μm": 12, "efficiency_of_an_ideal_solar_cell_0.5_μm_thick_by_direct_absorption_percent": 19.0}, "structure": {"cell": {"a": 5.258, "c": 5.054}, "sites": [["Eu", "1a", 0, 0, 0], ["Ni", "1d", "1/3", "2/3", 0.5], ["At", "1f", "2/3", "1/3", 0.5], ["O", "6l", 0.3632, 0.0065, 0.721]], "relaxed_in": "r²SCAN+U (U = 2.4 eV on Ni)", "starting_structure": "a guess, made by putting other elements into another crystal's structure, with its cell estimated from like compounds, by learned potentials and a fit to DFT's volumes"}, "ground_state": {"method": "r²SCAN+U", "program": "dft", "energy_above_hull_meV_per_atom": 46, "magnetic_order": "ferromagnetic"}, "notes_on_the_results": {"notes": ["Every transition is moved up by 1.81 eV, which makes the least direct gap 2.06 eV, as in HSE06. The band gap in HSE06 is 1.88 eV, and without phonons nothing is absorbed between the two.", "The transition across r²SCAN+U's least direct gap, at a point near k = (0.39, 0.22, 0.06), is weak: its Kane energy 2|p|²/m is 0.03 eV, as a mean over polarisations (0.04 across c and 0.00 along c). No transition at that point up to 3.0 eV higher has a mean Kane energy of 1 eV. But absorption is strong just above that gap, so the transition across the least direct gap doesn't describe the edge.", "The polarisations' onsets lie close together: their spread, from where one reaches 1 per μm to where all do, is 0.01 eV.", "Up to 9 eV, the mean ε₂, smoothed by 0.1 eV, has 6 peaks, of which the lowest in energy and the most prominent are 9.1 at 2.3 eV, 2.3 at 3.9 eV, 2.4 at 4.4 eV and 2.4 at 5.4 eV.", "Light of 589 nm lies above the direct gap, so the index there is the real part of a complex one, which we haven't tested and which can change fast with the wavelength. The mean index doesn't rise from 656 nm to 486, where it is 2.89 and 0.66, so it has no Abbe number.", "Sunlight (AM1.5G) offers 17.5 mA/cm² above the band gap of 1.88 eV, of which a film 500 nm thick on a mirror, with no reflection at its front, absorbs 13.1 by direct transitions. With only the radiative loss of a perfect absorber with that gap, a film's efficiency would be 19.0%. That is as uncertain as the absorption near the edge.", "The shift exceeds the gap that it corrects, so the strength of the absorption near the edge is uncertain. Where that absorption is strong, the index is uncertain too, even at long wavelengths. In a magnet one shift for all transitions is crude, and those within an ion's own shell, which colour many such crystals, are missing. Its magnetic order, with its orbitals, has less symmetry than the given structure, and so adds to any difference between polarisations. Domains, or warmth, would average that part out. With At, spin–orbit coupling could lower the edge by anything from almost nothing to about 1.2 eV, and no value from this spectrum is corrected for that. If p, d or f levels of At form a band edge, spin–orbit coupling mixes them, which can brighten a weak or forbidden transition, though not one that parity forbids. r²SCAN+U misplaces the f levels of Eu, so the transitions from or to them are unreliable.", "The order of its spins splits polarisations that the given structure makes alike, so the spread of the onsets is unsure, and the birefringence may owe something to that order.", "The remaining notes are on the crystal's structure and ground state.", "r²SCAN puts Eu's filled 4f levels too high, which narrows the gap of a compound of divalent Eu or closes it, and its volume can be 5% too small. It also binds trivalent Eu too weakly, by about 0.6 eV for each Eu atom beyond its usual error, in our test against measurement. Spin–orbit coupling, left out unless a result names it, is strong in At. In our r²SCAN tests it raised four astatides' formation energies by 0.2 eV per At atom, lowered KAtF₄'s by as much, and narrowed the astatides' gaps by up to 0.9 eV.", "Its Eu has a moment of about 6 μB, which marks it as trivalent, or nearly so. The real trivalent ion has no moment in its ground state, since its orbital moment, which is left out here, cancels its spin. r²SCAN+U also puts its one empty majority-spin 4f level at or just above the Fermi level, which closes any real gap or makes it far too narrow.", "A distortion to a lower symmetry strains the crystal by up to 0.9% and shifts atoms by up to 0.02 Å, which is averaged out in the structure that is given."]}, "run_times": {"this_property": ["HSE06 single point with band energies (9 atoms, 4×4×4 k-mesh, bands at 6 k-points, spin-polarised): 75 s on 16 vCPUs (AMD EPYC).", "r²SCAN+U single point with independent-particle optics, 2 runs (9 atoms, 300 k-points, spin-polarised): 1.9 min (1 k-point for the optics, 29 empty bands) and 4.0 min (44 empty bands, k·p interpolation between the k-points) on 16 vCPUs.", "Together these used 1.9 vCPU-hours."]}}